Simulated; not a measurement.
{"formula": "K2URuO6", "space_group": "Fm-3m", "property": "plasma frequency and Fermi velocity", "method": {"name": "r²SCAN", "program": "The DFT code and BoltzTraP2 26.3.1", "known_error": "In our tests on 28 metals, its plasma frequencies missed the measured ones by 13% in the median and were mostly too high, most of all in the magnets Fe and FeSn, at 1.7 and 2.6 times the measured."}, "notes": ["BoltzTraP2 interpolated the bands from 90 irreducible k-points. The sums over the Fermi surface are at 300 K, without spin–orbit coupling, averaged over magnetic domains. The plasma frequency is Drude's, unscreened. All electrons are taken to have one mean free path λ, which isn't calculated. Correlations that make electrons heavier are left out.", "In reality an actinide's 5f bands are much changed by spin–orbit coupling and by correlation, which are left out, so these figures are only a rough guide wherever those bands reach the Fermi level.", "These are the figures of the magnetic order that is given, and can change much with that order.", "The remaining notes are on the crystal's structure and ground state.", "Without a U, r²SCAN can turn an insulating oxide or halide with moments into a metal.", "The magnetic orders were compared without spin–orbit coupling, which is strong on Ru, and can change which is lowest.", "r²SCAN can give a metal moments that are too large, or that the real one lacks, and can choose the wrong order."], "caution": "Some of these results are doubtful; see the notes after them.", "values": {"plasma_frequency_eV": 1.42, "rms_fermi_velocity_1e5_m_per_s": 2.01, "resistivity_times_mean_free_path_1e-16_ohm_m2": 54.3}, "structure": {"cell": {"a": 8.151}, "sites": [["K", "8c", 0.25, 0.25, 0.25], ["U", "4a", 0, 0, 0], ["Ru", "4b", 0.5, 0.5, 0.5], ["O", "24e", 0.2562, 0, 0]], "relaxed_in": "r²SCAN", "starting_structure": "a calculated one from the Alexandria database"}, "ground_state": {"method": "r²SCAN", "program": "dft", "energy_above_hull_meV_per_atom": 21, "magnetic_order": "antiferromagnetic"}, "notes_on_the_results": {"notes": ["On their own k-mesh, these sums have 0.26 states per eV and atom at the Fermi level.", "In this method it has few carriers, whose number rests on a slight overlap of the bands, so these figures are only rough.", "The remaining notes are on the crystal's structure and ground state.", "The Ru ions lie on a symmetry axis and, by a rough count from the net moment, may have their d level partly filled. Uniform strains that split it led to no clearly lower state, but no run started from a Jahn–Teller distortion that alternates from ion to ion. So r²SCAN could have missed a gap that needs such a distortion, or an order of the orbitals or charges.", "In its magnetic order, a distortion shifts atoms by up to 0.05 Å, which is averaged out in the structure that is given."]}, "run_times": {"this_property": ["r²SCAN single point with band energies, 3 runs (20 atoms, 360 k-points, spin-polarised): from 19 s (bands at 39 k-points) to 39 s (bands at 320 k-points) on 16 vCPUs, summing to 92 s.", "BoltzTraP2, band interpolation and Boltzmann transport, 2 runs (20 atoms, 8 bands): 3 s (39 irreducible k-points) and 4 s (90 irreducible k-points) on 4 vCPUs (AMD EPYC).", "Together these used 25 vCPU-minutes."]}}